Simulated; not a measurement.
{"formula": "MgNi6Ge6", "space_group": "P6/mmm", "property": "electron–phonon coupling and superconductivity", "method": {"name": "An attempt at harmonic phonons and their coupling to the electrons by linear response in r²SCAN, without spin–orbit coupling", "program": "dft", "known_error": "In our tests, several metals that have been made had an imaginary phonon in PBEsol, and of the 48 that didn't, three had one in r²SCAN."}, "structure": {"cell": {"a": 5.042, "c": 7.79}, "sites": [["Mg", "1a", 0, 0, 0], ["Ni", "6i", 0.5, 0, 0.2504], ["Ge", "2c", "1/3", "2/3", 0], ["Ge", "2d", "1/3", "2/3", 0.5], ["Ge", "2e", 0, 0, 0.3397]], "relaxed_in": "r²SCAN", "starting_structure": "a calculated one from the Materials Project"}, "values": {"electron_phonon_coupling_lambda": null, "superconducting_temperature_K": null}, "ground_state": {"method": "r²SCAN", "program": "dft", "energy_above_hull_meV_per_atom": 74, "magnetic_order": "none"}, "notes_on_the_results": {"notes": ["No value is given. In r²SCAN it has an imaginary harmonic phonon, of 10.2i meV at Γ. The crystal may distort, or be held by its atoms' own motion, or the functional may be wrong. In that phonon, Ni has 100% of the atoms' mean square displacement. That displacement is 100% in the plane of a and b. Of the mean square motion between Ni and its nearest neighbours (Ge and Ni), 10% is along the bonds and the rest across them."]}, "run_times": {"this_property": ["r²SCAN single point, 2 runs (13 atoms): 7 s (75 k-points) and 21 s (700 k-points) on 4 vCPUs (AMD EPYC).", "r²SCAN relaxation (13 atoms, 320 k-points, 3 steps): 8 s on 16 vCPUs (AMD EPYC).", "r²SCAN DFPT electron–phonon coupling with its ground state, Boltzmann resistivity and Eliashberg equations, stopped early after an imaginary phonon (13 atoms, 144 k-points, 18-point q-mesh): 3.0 min on 60 vCPUs (Intel Xeon).", "Together these used 3.0 vCPU-hours."]}}